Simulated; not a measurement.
{"formula": "TiTe2", "space_group": "P-3m1", "property": "the band gap in the modified Becke–Johnson potential, a semilocal stand-in for a hybrid", "method": {"name": "the mBJ potential, starting from the crystal as relaxed in r²SCAN+rVV10", "program": "VASP 6.6.1", "run_in": "mBJ", "in_general": "Tran and Blaha's potential (2009) is made for gaps. It is self-consistent on the ground state's structure and magnetic order, without spin–orbit coupling. In our tests against measured gaps, it erred by 0.2 eV without bias for 29 common s–p semiconductors, where r²SCAN was 0.55 too low. mBJ averaged 0.7 too low for wide-gap insulators, 0.4 for empty d shells and 1.3 for copper(I). Open d shells can be far off. VASP gives the potential and its levels, and our own scripts find the band edges.", "caveats": ["The authors of mBJ fitted its two parameters to the measured band gaps of 23 solids, and this crystal may have been among them."]}, "structure": {"cell": {"a": 3.78, "c": 6.622}, "sites": [["Ti", "1a", 0, 0, 0], ["Te", "2d", "1/3", "2/3", 0.2565]], "relaxed_in": "r²SCAN+rVV10", "starting_structure": "a measured one from the Crystallography Open Database"}, "values": {"band_gap_in_mBJ_in_eV": 0, "excess_of_the_least_direct_gap_over_the_band_gap_in_mBJ_in_eV": null}, "notes_on_the_results": {"notes": ["Band gap in mBJ, by VASP, on the structure that r²SCAN+rVV10 gave: none, as the valence and conduction bands overlap, by at least 0.51 eV. It was run without spin, as the ground state has no moments, so a gap that needs moments, as a Mott insulator's does, would be missed.", "The potential's strength c, which follows from the cell's mean of |∇ρ|/ρ, is 1.19. Becke and Johnson's own potential has c = 1.", "Band gap in r²SCAN+rVV10 itself, by our DFT code in the ground state: none, as the valence and conduction bands overlap, by at least 0.59 eV."]}, "run_times": {"this_calculation": ["VASP, mBJ ground state and band-edge search (3 atoms, 320 k-points): 55 s on 16 vCPUs (Intel Xeon)."]}}